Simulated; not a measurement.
{"formula": "Sr2Fe(CN)2", "space_group": "Ibam", "property": "band gap under pressure", "method": {"name": "r²SCAN, from cells of slightly less and more volume with the shape and atoms relaxed, at 0 K", "program": "dft", "known_error": "In our tests of r²SCAN on nine mostly stiff crystals without moments, the gap's dE/d ln V was on average 1.0 eV from the measured one and its dE/dP 7 meV per GPa, though a soft crystal's error per GPa can be many times that."}, "notes": ["The remaining notes are on the crystal's structure and ground state.", "r²SCAN puts the magnetic metals Cr, Fe and Co too low in energy beside many of their compounds, so this crystal's energy above the hull may be too high."], "caution": "Some of these results are doubtful; see the notes after them.", "structure": {"cell": {"a": 7.563, "b": 10.379, "c": 5.093}, "sites": [["Sr", "8j", 0.1563, 0.35, 0], ["Fe", "4a", 0, 0, 0.25], ["C", "8j", 0.1577, 0.0717, 0], ["N", "8j", 0.1831, 0.6203, 0]], "relaxed_in": "r²SCAN", "starting_structure": "a calculated one, made by putting other elements into a structure from the Materials Project or the Crystallography Open Database and relaxing it with the learned potential PET-OMat"}, "values": {"gap_slope_with_pressure_meV_per_GPa": 0.5, "gap_slope_with_log_volume_eV": -0.05, "least_direct_gap_slope_with_log_volume_eV": -0.64, "hydrostatic_bulk_modulus_GPa": 98.7}, "ground_state": {"method": "r²SCAN", "program": "dft", "energy_above_hull_meV_per_atom": 8, "band_gap_eV": 0.91, "magnetic_order": "none"}, "notes_on_the_results": {"notes": ["With 2% less and more volume (steps of 0.02 in ln V), and the shape and atoms relaxed, the pressure changes by +2.08 and −1.87 GPa, which is a bulk modulus of 98.7 GPa. Each 1% of volume changes a by 0.13%, b by 0.63% and c by 0.24%.", "The r²SCAN gap changes by +1 meV when squeezed and by −1 meV when stretched, so dE/d ln V is −0.05 eV and dE/dP is 0.5 meV per GPa.", "The least direct gap changes by +13 meV when squeezed and by −13 meV when stretched, so its dE/d ln V is −0.64 eV and its dE/dP is 6.5 meV per GPa.", "A slope of under 1 eV in the volume is within the method's error, so even its sign is unsure.", "The remaining notes are on the crystal's structure and ground state.", "At its size, the gap in r²SCAN is typically 20 to 40% too narrow, by our tests, and can be under half the real one."]}, "run_times": {"this_property": ["r²SCAN relaxation in a fixed cell, 6 runs (14 atoms, 192 k-points): from 4 s (1 step) to 21 s (5 steps) on 16 vCPUs, summing to 65 s.", "r²SCAN single point with band energies, 3 runs (14 atoms, bands at 39 k-points): from 15 s (144 k-points) to 15 s (96 k-points) on 4 vCPUs (Intel Xeon), summing to 45 s.", "Together these used 20 vCPU-minutes."]}}